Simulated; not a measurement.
{"material": "ZrNi on H-terminated diamond(001)", "family": "contacts to diamond", "design": {"semiconductor": "diamond", "face": "(001)", "contact": "ZrNi", "termination": "H"}, "name": "ZrNi on H-terminated diamond(001)", "semiconductor": "diamond", "semiconductor_face": "(001)", "contact": "ZrNi", "contact_structure": "relaxed from COD 2310219", "contact_space_group": "Cmcm", "spin": "none, so any magnetic order is left out", "terminating_element": "H", "segregated_element": null, "method": "Periodic cells of alternating semiconductor and contact, each with two interfaces and its own orientation of the contact, which takes the strain. The learned potential PET-MAD chose each cell's endings and arrangement. Our DFT code then relaxed all but the semiconductor's middle in r²SCAN (PAW, 480 eV). A barrier joins r²SCAN's Fermi level to the bulk's HSE06 band edges through the electrostatic potential in that middle, with spin–orbit coupling in the valence edge. It and the interface energy are means of the cell's two interfaces. The interface energy is against the bulk semiconductor and the strained contact, whose strain energy is the learned potential's, at the chemical potentials given, which are in the middle of any range that is left free, and against the pure element for any added atoms. That with no reservoir has each cell at the potentials that favour it least, of those that the two crystals allow. A relaxation has settled once its forces are under 0.12 eV/Å and the next step promises under 0.03 eV, or once they are under 0.35 eV/Å and two steps have gained under 0.03 eV.", "check_against_measurements": {"summary": "This method failed its comparison with measurements on such contacts. Against published hole barriers of 38 contacts on bare or terminated diamond, it was 0.62 eV off (root mean square), and 0.31 eV too high on average. The difference between two contacts or terminations was 0.66 eV off, which ties with the 0.67 eV of predicting none. Compounds and interface energies are unchecked. That comparison came before terminated faces were made to keep their order, and a rerun of most of those cases was no better. The calculated gap is 5.30 eV, against a measured 5.47 (as quoted by Baumann and Nemanich, Journal of Applied Physics 83, 2072, 1998). So these values are this method's, and aren't known to be a real contact's.", "properties": {}}, "notes": ["every interface is clean and at 0 K; the search lets the outer 3 to 4 Å of each crystal mix, which for a reactive metal can take up most or all of the contact, as that may be only 11 Å thick", "the search is short and can miss the lowest arrangement, and the barriers have no image lowering or band bending", "the k-mesh is shifted to leave out the zone's centre, so states at a band's very edge aren't sampled; a negative barrier means that the Fermi level lies in the band, and its size is rough", "VASP supplied the band edges' small steps from the k-mesh to the true extrema, and the spin–orbit shift", "each face has one terminating atom for each of its outer atoms, and the search favoured arrangements that keep that layer on it under the contact"], "electron_barrier_eV": 4.05, "hole_barrier_eV": 1.25, "hse06_band_gap_eV": 5.3, "interface_energy_J_per_m2": 1.88, "interface_energy_with_no_reservoir_J_per_m2": 1.88, "values_are": "means over the cells", "cells_without_a_result": 0, "barrier_standard_error_eV": 0.07, "barrier_standard_error_is": "from the 0.14 eV by which such a contact's cells usually scatter", "chemical_potentials_against_the_elements_eV": {"C": 0.0, "Zr": -0.46, "Ni": -0.46}, "cells": [{"contact_face": "(010)", "contact_strains_percent": [0.4, -4.3], "area_angstrom2": 50.7, "formula": "C144H16Ni24Zr24", "electron_barrier_eV": 3.94, "hole_barrier_eV": 1.36, "interface_energy_J_per_m2": 1.72, "k_mesh": [6, 4, 1], "largest_force_eV_per_angstrom": 0.242, "relaxation_settled": true, "thickest_mixed_layer_angstrom": 0.0, "contact_atoms": 48, "contact_atoms_over_3.6_angstrom_from_the_semiconductors": 48, "structure_from_the_learned_potential": {"lattice_angstrom": [[-5.035, 0.0, 0.0], [-2.518, -10.071, 0.0], [0.189, 1.209, 35.178]], "species": ["Zr", "Zr", "Zr", "Zr", "Ni", "Ni", "Ni", "Ni", "Ni", "Ni", "Ni", "Ni", "Zr", "Zr", "Zr", "Zr", "H", "H", "H", "H", "H", "H", "H", "H", "C", "C", "C", "C", "C", "C", "C", "C", "C", "C", "C", "C", "C", "C", "C", "C", "C", "C", "C", "C", "C", "C", "C", "C", "C", "C", "C", "C", "C", "C", "C", "C", "C", "C", "C", "C", "C", "C", "C", "C", "C", "C", "C", "C", "C", "C", "C", "C", "C", "C", "C", "C", "C", "C", "C", "C", "C", "C", "C", "C", "C", "C", "C", "C", "C", "C", "C", "C", "C", "C", "C", "C", "C", "C", "C", "C", "C", "C", "C", "C", "C", "C", "C", "C", "C", "C", "C", "C", "C", "C", "C", "C", "C", "C", "C", "C", "C", "C", "C", "C", "C", "C", "C", "C", "C", "C", "C", "C", "C", "C", "C", "C", "C", "C", "C", "C", "C", "C", "C", "C", "C", "C", "C", "C", "C", "C", "C", "C", "C", "C", "C", "C", "C", "C", "C", "C", "C", "C", "C", "C", "C", "C", "C", "C", "H", "H", "H", "H", "H", "H", "H", "H", "Zr", "Zr", "Zr", "Zr", "Ni", "Ni", "Ni", "Ni", "Ni", "Ni", "Ni", "Ni", "Zr", "Zr", "Zr", "Zr", "Zr", "Zr", "Zr", "Zr", "Ni", "Ni", "Ni", "Ni", "Ni", "Ni", "Ni", "Ni", "Zr", "Zr", "Zr", "Zr"], "cartesian_positions_angstrom": [[-3.863, -7.524, -14.376], [-2.602, -2.491, -14.374], [-7.032, -10.066, -14.363], [-5.788, -5.032, -14.359], [-4.519, -10.034, -13.747], [-5.112, -2.532, -13.745], [-6.373, -7.567, -13.746], [-3.28, -4.989, -13.739], [-2.978, -8.732, -12.16], [-1.732, -3.691, -12.153], [-3.499, -1.317, -12.143], [-4.784, -6.341, -12.136], [-0.978, -1.201, -11.624], [-2.265, -6.246, -11.624], [-5.499, -8.838, -11.592], [-4.254, -3.806, -11.578], [-3.779, -10.045, -8.943], [-6.282, -5.001, -8.952], [-1.262, -2.551, -8.952], [-3.768, -2.505, -8.944], [-3.779, 0.004, -8.943], [-3.782, -7.57, -8.947], [-6.288, -7.554, -8.946], [-3.774, -5.029, -8.945], [-1.259, -4.583, -7.934], [-3.775, -9.615, -7.926], [-3.775, -2.964, -7.941], [-6.289, -9.616, -7.937], [-3.78, -7.999, -7.935], [-6.294, -8.0, -7.933], [-1.253, -2.968, -7.934], [-3.775, -4.579, -7.935], [-2.512, -9.973, -7.13], [-5.033, -4.936, -7.128], [-5.032, -2.603, -7.129], [-5.033, -9.973, -7.128], [-2.518, -4.94, -7.129], [-2.52, -7.642, -7.128], [-2.513, -2.61, -7.13], [-5.036, -7.641, -7.126], [-5.036, -1.252, -6.313], [-2.518, -6.29, -6.315], [-5.037, -6.289, -6.316], [-2.524, -1.256, -6.32], [-2.514, -3.775, -6.14], [-5.033, -8.809, -6.14], [-2.514, -8.808, -6.141], [-5.033, -3.769, -6.141], [-6.295, -6.289, -5.388], [-3.777, -1.258, -5.384], [-3.778, -6.292, -5.39], [-1.265, -1.256, -5.389], [-3.774, -8.807, -5.292], [-1.256, -3.773, -5.291], [-6.291, -8.809, -5.291], [-3.774, -3.775, -5.292], [-3.777, -7.538, -4.447], [-1.258, -2.506, -4.449], [-3.777, -2.508, -4.447], [-3.777, -5.043, -4.451], [-6.294, -5.04, -4.449], [-6.294, -7.539, -4.449], [-3.777, -0.007, -4.449], [-1.259, -0.006, -4.449], [-5.036, -10.071, -3.561], [-5.036, -7.553, -3.561], [-5.036, -5.036, -3.561], [-2.518, -10.071, -3.561], [-2.518, -7.553, -3.561], [-2.518, -5.036, -3.561], [-2.518, -2.518, -3.561], [-5.036, -2.518, -3.561], [-5.036, -8.812, -2.67], [-5.036, -6.294, -2.67], [-5.036, -3.777, -2.67], [-2.518, -8.812, -2.67], [-2.518, -6.294, -2.67], [-2.518, -3.777, -2.67], [-2.518, -1.259, -2.67], [-5.036, -1.259, -2.67], [-1.259, -1.259, -1.78], [-3.777, -8.812, -1.78], [-3.777, -6.294, -1.78], [-3.777, -1.259, -1.78], [-6.294, -8.812, -1.78], [-6.294, -6.294, -1.78], [-1.259, -3.777, -1.78], [-3.777, -3.777, -1.78], [-3.777, -10.071, -0.89], [-3.777, -7.553, -0.89], [-3.777, -5.036, -0.89], [-3.777, 0.0, -0.89], [-6.294, -7.553, -0.89], [-6.294, -5.036, -0.89], [-1.259, -2.518, -0.89], [-3.777, -2.518, -0.89], [-5.036, -2.518, 0.0], [-2.518, -10.071, 0.0], [-2.518, -7.553, 0.0], [-2.518, -2.518, 0.0], [-5.036, -10.071, 0.0], [-5.036, -7.553, 0.0], [-5.036, -5.036, 0.0], [-2.518, -5.036, 0.0], [-5.036, -1.259, 0.89], [-2.518, -8.812, 0.89], [-2.518, -6.294, 0.89], [-2.518, -1.259, 0.89], [-5.036, -8.812, 0.89], [-5.036, -6.294, 0.89], [-5.036, -3.777, 0.89], [-2.518, -3.777, 0.89], [-3.777, -3.777, 1.78], [-3.777, -1.259, 1.78], [-6.294, -8.812, 1.78], [-1.259, -3.777, 1.78], [-1.259, -1.259, 1.78], [-3.777, -8.812, 1.78], [-3.777, -6.294, 1.78], [-6.294, -6.294, 1.78], [-3.777, -2.518, 2.67], [-6.294, -10.071, 2.67], [-6.294, -7.553, 2.67], [-1.259, -2.518, 2.67], [-3.777, -10.071, 2.67], [-3.777, -7.553, 2.67], [-3.777, -5.036, 2.67], [-1.259, -5.036, 2.67], [-2.518, -5.036, 3.561], [-2.518, -2.518, 3.561], [-5.036, -10.071, 3.561], [-5.036, -5.036, 3.561], [-5.036, -2.518, 3.561], [-2.518, -10.071, 3.561], [-2.518, -7.553, 3.561], [-5.036, -7.553, 3.561], [-2.51, -3.777, 4.405], [-5.032, -8.812, 4.404], [-5.029, -3.777, 4.406], [-2.516, -8.812, 4.404], [-2.512, -6.295, 4.496], [-5.034, -1.259, 4.497], [-2.52, -1.258, 4.499], [-5.03, -6.295, 4.5], [-1.252, -3.773, 5.254], [-3.775, -8.815, 5.254], [-3.769, -3.771, 5.254], [-6.293, -8.81, 5.249], [-1.258, -1.258, 5.42], [-3.769, -6.293, 5.425], [-3.778, -1.259, 5.424], [-6.292, -6.291, 5.425], [-3.773, -7.646, 6.237], [-6.29, -9.976, 6.234], [-1.247, -4.939, 6.238], [-3.772, -4.94, 6.24], [-3.778, -9.982, 6.24], [-6.281, -7.645, 6.237], [-3.775, -2.606, 6.242], [-1.25, -2.606, 6.239], [-5.035, -9.619, 7.044], [-2.51, -8.004, 7.037], [-2.512, -2.971, 7.034], [-2.509, -4.584, 7.038], [-5.027, -8.004, 7.05], [-5.028, -4.581, 7.049], [-2.515, -9.62, 7.04], [-5.031, -2.967, 7.053], [-5.024, -2.521, 8.06], [-5.037, -7.577, 8.062], [-2.506, -5.006, 8.054], [-5.019, -5.031, 8.06], [-2.502, -7.558, 8.05], [-2.515, -2.546, 8.05], [-2.526, -10.063, 8.05], [-5.039, -10.043, 8.062], [-3.638, -6.303, 10.7], [-2.353, -1.257, 10.701], [-6.866, -8.893, 10.701], [-5.625, -3.861, 10.695], [-6.158, -6.397, 11.234], [-4.876, -1.371, 11.247], [-4.348, -8.794, 11.259], [-3.105, -3.75, 11.256], [-4.628, -5.087, 12.833], [-2.747, -7.577, 12.838], [-3.347, -0.061, 12.842], [-1.49, -2.54, 12.841], [-2.107, -5.07, 13.456], [-0.832, -0.031, 13.46], [-5.265, -7.6, 13.47], [-4.007, -2.566, 13.472], [-1.484, -2.552, 15.719], [-3.366, -0.037, 15.72], [-2.74, -7.587, 15.72], [-4.632, -5.073, 15.718], [-2.115, -5.068, 16.305], [-4.003, -2.557, 16.314], [-0.848, -0.036, 16.307], [-5.258, -7.593, 16.311], [-5.584, -3.812, 17.968], [-2.426, -1.296, 17.961], [-6.836, -8.85, 17.967], [-3.687, -6.33, 17.961], [-6.204, -6.331, 18.552], [-3.066, -3.812, 18.555], [-4.944, -1.296, 18.556], [-4.318, -8.846, 18.554]]}, "structure_relaxed_in_r2scan": {"lattice_angstrom": [[-5.035, 0.0, 0.0], [-2.518, -10.071, 0.0], [0.169, 1.209, 35.379]], "species": ["Zr", "Zr", "Zr", "Zr", "Ni", "Ni", "Ni", "Ni", "Ni", "Ni", "Ni", "Ni", "Zr", "Zr", "Zr", "Zr", "H", "H", "H", "H", "H", "H", "H", "H", "C", "C", "C", "C", "C", "C", "C", "C", "C", "C", "C", "C", "C", "C", "C", "C", "C", "C", "C", "C", "C", "C", "C", "C", "C", "C", "C", "C", "C", "C", "C", "C", "C", "C", "C", "C", "C", "C", "C", "C", "C", "C", "C", "C", "C", "C", "C", "C", "C", "C", "C", "C", "C", "C", "C", "C", "C", "C", "C", "C", "C", "C", "C", "C", "C", "C", "C", "C", "C", "C", "C", "C", "C", "C", "C", "C", "C", "C", "C", "C", "C", "C", "C", "C", "C", "C", "C", "C", "C", "C", "C", "C", "C", "C", "C", "C", "C", "C", "C", "C", "C", "C", "C", "C", "C", "C", "C", "C", "C", "C", "C", "C", "C", "C", "C", "C", "C", "C", "C", "C", "C", "C", "C", "C", "C", "C", "C", "C", "C", "C", "C", "C", "C", "C", "C", "C", "C", "C", "C", "C", "C", "C", "C", "C", "H", "H", "H", "H", "H", "H", "H", "H", "Zr", "Zr", "Zr", "Zr", "Ni", "Ni", "Ni", "Ni", "Ni", "Ni", "Ni", "Ni", "Zr", "Zr", "Zr", "Zr", "Zr", "Zr", "Zr", "Zr", "Ni", "Ni", "Ni", "Ni", "Ni", "Ni", "Ni", "Ni", "Zr", "Zr", "Zr", "Zr"], "cartesian_positions_angstrom": [[-3.841, -7.528, -14.456], [-2.582, -2.493, -14.453], [-7.016, -10.068, -14.453], [-5.759, -5.033, -14.452], [-4.503, -10.036, -13.883], [-5.097, -2.527, -13.884], [-6.357, -7.562, -13.884], [-3.245, -5.0, -13.881], [-2.955, -8.741, -12.24], [-1.693, -3.707, -12.239], [-3.499, -1.303, -12.232], [-4.759, -6.339, -12.232], [-0.974, -1.206, -11.694], [-2.235, -6.245, -11.695], [-5.483, -8.84, -11.663], [-4.218, -3.804, -11.663], [-3.776, -10.038, -8.956], [-6.29, -4.997, -8.954], [-1.264, -2.557, -8.956], [-3.772, -2.517, -8.952], [-3.778, 0.002, -8.958], [-3.781, -7.583, -8.955], [-6.289, -7.573, -8.952], [-3.781, -5.028, -8.946], [-1.26, -4.585, -7.936], [-3.778, -9.621, -7.937], [-3.779, -2.961, -7.946], [-6.293, -9.629, -7.951], [-3.778, -8.001, -7.942], [-6.292, -8.007, -7.938], [-1.257, -2.966, -7.935], [-3.776, -4.584, -7.937], [-2.515, -9.98, -7.135], [-5.037, -4.943, -7.129], [-5.035, -2.603, -7.131], [-5.038, -9.981, -7.134], [-2.517, -4.948, -7.129], [-2.519, -7.646, -7.133], [-2.519, -2.608, -7.133], [-5.035, -7.644, -7.13], [-5.035, -1.255, -6.319], [-2.519, -6.298, -6.32], [-5.035, -6.294, -6.322], [-2.517, -1.258, -6.324], [-2.519, -3.777, -6.143], [-5.036, -8.813, -6.142], [-2.518, -8.814, -6.142], [-5.035, -3.772, -6.142], [-6.293, -6.295, -5.393], [-3.774, -1.258, -5.393], [-3.778, -6.293, -5.392], [-1.261, -1.259, -5.392], [-3.777, -8.811, -5.292], [-1.259, -3.778, -5.292], [-6.294, -8.813, -5.293], [-3.777, -3.775, -5.292], [-3.776, -7.543, -4.45], [-1.259, -2.509, -4.451], [-3.777, -2.507, -4.45], [-3.776, -5.043, -4.45], [-6.294, -5.046, -4.45], [-6.295, -7.545, -4.45], [-3.777, -0.009, -4.45], [-1.259, -0.008, -4.451], [-5.036, -10.071, -3.561], [-5.036, -7.553, -3.561], [-5.036, -5.036, -3.561], [-2.518, -10.071, -3.561], [-2.518, -7.553, -3.561], [-2.518, -5.036, -3.561], [-2.518, -2.518, -3.561], [-5.036, -2.518, -3.561], [-5.036, -8.812, -2.67], [-5.036, -6.294, -2.67], [-5.036, -3.777, -2.67], [-2.518, -8.812, -2.67], [-2.518, -6.294, -2.67], [-2.518, -3.777, -2.67], [-2.518, -1.259, -2.67], [-5.036, -1.259, -2.67], [-1.259, -1.259, -1.78], [-3.777, -8.812, -1.78], [-3.777, -6.294, -1.78], [-3.777, -1.259, -1.78], [-6.294, -8.812, -1.78], [-6.294, -6.294, -1.78], [-1.259, -3.777, -1.78], [-3.777, -3.777, -1.78], [-3.777, -10.071, -0.89], [-3.777, -7.553, -0.89], [-3.777, -5.036, -0.89], [-3.777, 0.0, -0.89], [-6.294, -7.553, -0.89], [-6.294, -5.036, -0.89], [-1.259, -2.518, -0.89], [-3.777, -2.518, -0.89], [-5.036, -2.518, 0.0], [-2.518, -10.071, 0.0], [-2.518, -7.553, 0.0], [-2.518, -2.518, 0.0], [-5.036, -10.071, 0.0], [-5.036, -7.553, 0.0], [-5.036, -5.036, 0.0], [-2.518, -5.036, 0.0], [-5.036, -1.259, 0.89], [-2.518, -8.812, 0.89], [-2.518, -6.294, 0.89], [-2.518, -1.259, 0.89], [-5.036, -8.812, 0.89], [-5.036, -6.294, 0.89], [-5.036, -3.777, 0.89], [-2.518, -3.777, 0.89], [-3.777, -3.777, 1.78], [-3.777, -1.259, 1.78], [-6.294, -8.812, 1.78], [-1.259, -3.777, 1.78], [-1.259, -1.259, 1.78], [-3.777, -8.812, 1.78], [-3.777, -6.294, 1.78], [-6.294, -6.294, 1.78], [-3.777, -2.518, 2.67], [-6.294, -10.071, 2.67], [-6.294, -7.553, 2.67], [-1.259, -2.518, 2.67], [-3.777, -10.071, 2.67], [-3.777, -7.553, 2.67], [-3.777, -5.036, 2.67], [-1.259, -5.036, 2.67], [-2.518, -5.036, 3.561], [-2.518, -2.518, 3.561], [-5.036, -10.071, 3.561], [-5.036, -5.036, 3.561], [-5.036, -2.518, 3.561], [-2.518, -10.071, 3.561], [-2.518, -7.553, 3.561], [-5.036, -7.553, 3.561], [-2.519, -3.777, 4.404], [-5.035, -8.812, 4.405], [-5.036, -3.776, 4.404], [-2.517, -8.812, 4.404], [-2.518, -6.294, 4.502], [-5.035, -1.259, 4.501], [-2.519, -1.259, 4.502], [-5.036, -6.294, 4.502], [-1.258, -3.775, 5.253], [-3.775, -8.812, 5.255], [-3.778, -3.776, 5.255], [-6.295, -8.81, 5.254], [-1.258, -1.261, 5.429], [-3.777, -6.295, 5.43], [-3.778, -1.261, 5.43], [-6.294, -6.294, 5.43], [-3.778, -7.643, 6.244], [-6.294, -9.982, 6.239], [-1.259, -4.945, 6.241], [-3.777, -4.946, 6.242], [-3.776, -9.983, 6.241], [-6.292, -7.641, 6.242], [-3.776, -2.608, 6.245], [-1.26, -2.608, 6.244], [-5.036, -9.618, 7.043], [-2.516, -8.0, 7.05], [-2.517, -2.964, 7.052], [-2.518, -4.584, 7.047], [-5.036, -7.998, 7.054], [-5.037, -4.586, 7.051], [-2.516, -9.623, 7.05], [-5.037, -2.964, 7.055], [-5.029, -2.52, 8.061], [-5.042, -7.583, 8.069], [-2.513, -4.996, 8.064], [-5.041, -5.032, 8.061], [-2.51, -7.561, 8.062], [-2.524, -2.555, 8.073], [-2.521, -10.068, 8.056], [-5.033, -10.03, 8.064], [-3.633, -6.297, 10.746], [-2.37, -1.258, 10.744], [-6.885, -8.895, 10.718], [-5.617, -3.859, 10.717], [-6.158, -6.394, 11.283], [-4.896, -1.361, 11.284], [-4.357, -8.794, 11.296], [-3.092, -3.76, 11.295], [-4.624, -5.084, 12.934], [-2.743, -7.585, 12.936], [-3.363, -0.049, 12.935], [-1.48, -2.551, 12.936], [-2.103, -5.07, 13.5], [-0.842, -0.034, 13.501], [-5.264, -7.6, 13.505], [-4.002, -2.563, 13.503], [-1.482, -2.55, 15.802], [-3.372, -0.037, 15.804], [-2.741, -7.585, 15.802], [-4.634, -5.073, 15.802], [-2.116, -5.066, 16.358], [-4.001, -2.557, 16.366], [-0.854, -0.031, 16.359], [-5.259, -7.592, 16.366], [-5.58, -3.812, 18.059], [-2.426, -1.292, 18.054], [-6.837, -8.848, 18.06], [-3.685, -6.327, 18.053], [-6.203, -6.33, 18.618], [-3.062, -3.81, 18.616], [-4.944, -1.295, 18.617], [-4.318, -8.845, 18.617]]}}, {"contact_face": "(111)", "contact_strains_percent": [0.5, -6.1], "area_angstrom2": 50.7, "formula": "C160H16Ni20Zr20", "electron_barrier_eV": 4.12, "hole_barrier_eV": 1.18, "interface_energy_J_per_m2": 1.85, "k_mesh": [6, 4, 1], "largest_force_eV_per_angstrom": 0.237, "relaxation_settled": true, "thickest_mixed_layer_angstrom": 0.0, "contact_atoms": 40, "contact_atoms_over_3.6_angstrom_from_the_semiconductors": 38, "structure_from_the_learned_potential": {"lattice_angstrom": [[-5.035, 0.0, 0.0], [-2.518, -10.071, 0.0], [-2.583, -3.69, 34.409]], "species": ["Zr", "Zr", "Ni", "Ni", "Ni", "Ni", "Zr", "Zr", "Ni", "Ni", "Zr", "Zr", "H", "H", "H", "H", "H", "H", "H", "H", "C", "C", "C", "C", "C", "C", "C", "C", "C", "C", "C", "C", "C", "C", "C", "C", "C", "C", "C", "C", "C", "C", "C", "C", "C", "C", "C", "C", "C", "C", "C", "C", "C", "C", "C", "C", "C", "C", "C", "C", "C", "C", "C", "C", "C", "C", "C", "C", "C", "C", "C", "C", "C", "C", "C", "C", "C", "C", "C", "C", "C", "C", "C", "C", "C", "C", "C", "C", "C", "C", "C", "C", "C", "C", "C", "C", "C", "C", "C", "C", "C", "C", "C", "C", "C", "C", "C", "C", "C", "C", "C", "C", "C", "C", "C", "C", "C", "C", "C", "C", "C", "C", "C", "C", "C", "C", "C", "C", "C", "C", "C", "C", "C", "C", "C", "C", "C", "C", "C", "C", "C", "C", "C", "C", "C", "C", "C", "C", "C", "C", "C", "C", "C", "C", "C", "C", "C", "C", "C", "C", "C", "C", "C", "C", "C", "C", "C", "C", "C", "C", "C", "C", "C", "C", "C", "C", "C", "C", "C", "C", "H", "H", "H", "H", "H", "H", "H", "H", "Zr", "Zr", "Ni", "Ni", "Zr", "Zr", "Ni", "Ni", "Ni", "Ni", "Zr", "Zr", "Zr", "Zr", "Ni", "Ni", "Ni", "Ni", "Zr", "Zr", "Zr", "Zr", "Ni", "Ni", "Ni", "Ni", "Zr", "Zr"], "cartesian_positions_angstrom": [[-2.673, -0.435, -14.017], [-3.933, -5.477, -14.003], [-3.794, -2.862, -13.617], [-5.057, -7.896, -13.605], [-5.436, -4.217, -12.095], [-6.696, -9.251, -12.084], [-5.308, -1.59, -11.971], [-6.566, -6.628, -11.952], [-2.746, -1.184, -11.598], [-4.005, -6.214, -11.566], [-2.886, -3.757, -11.338], [-4.13, -8.794, -11.322], [-6.297, -7.579, -8.948], [-6.288, -10.054, -8.947], [-3.772, -7.522, -8.937], [-1.256, -2.522, -8.937], [-6.275, -5.026, -8.937], [-3.788, -5.056, -8.941], [-1.247, -0.033, -8.929], [-3.777, -2.505, -8.939], [-6.294, -9.624, -7.939], [-3.776, -8.004, -7.938], [-6.289, -8.008, -7.935], [-1.256, -2.97, -7.932], [-3.773, -9.621, -7.934], [-1.256, -4.586, -7.93], [-3.772, -4.588, -7.941], [-3.772, -2.972, -7.937], [-5.032, -7.646, -7.129], [-5.035, -9.972, -7.128], [-2.514, -7.652, -7.13], [-2.513, -9.979, -7.125], [-5.028, -4.94, -7.128], [-2.518, -4.945, -7.129], [-5.031, -2.612, -7.128], [-2.516, -2.613, -7.128], [-2.515, -6.298, -6.319], [-2.516, -1.257, -6.321], [-5.034, -6.294, -6.317], [-5.034, -1.26, -6.313], [-5.034, -8.81, -6.138], [-2.516, -8.814, -6.137], [-2.515, -3.78, -6.142], [-5.035, -3.777, -6.14], [-3.772, -1.263, -5.389], [-6.293, -6.295, -5.387], [-1.26, -1.258, -5.391], [-3.773, -6.294, -5.391], [-6.293, -8.813, -5.286], [-1.258, -3.774, -5.288], [-3.775, -8.811, -5.29], [-3.775, -3.779, -5.294], [-6.294, -7.544, -4.448], [-3.777, -2.512, -4.449], [-3.776, -0.014, -4.449], [-1.259, -2.504, -4.449], [-6.294, -5.045, -4.45], [-3.778, -7.542, -4.449], [-1.259, -0.01, -4.449], [-3.778, -5.046, -4.449], [-5.036, -10.071, -3.561], [-5.036, -7.553, -3.561], [-5.036, -5.036, -3.561], [-2.518, -10.071, -3.561], [-2.518, -7.553, -3.561], [-2.518, -5.036, -3.561], [-2.518, -2.518, -3.561], [-5.036, -2.518, -3.561], [-5.036, -8.812, -2.67], [-5.036, -6.294, -2.67], [-5.036, -3.777, -2.67], [-2.518, -8.812, -2.67], [-2.518, -6.294, -2.67], [-2.518, -3.777, -2.67], [-2.518, -1.259, -2.67], [-5.036, -1.259, -2.67], [-1.259, -1.259, -1.78], [-3.777, -8.812, -1.78], [-3.777, -6.294, -1.78], [-3.777, -1.259, -1.78], [-6.294, -8.812, -1.78], [-6.294, -6.294, -1.78], [-1.259, -3.777, -1.78], [-3.777, -3.777, -1.78], [-3.777, -10.071, -0.89], [-3.777, -7.553, -0.89], [-3.777, -5.036, -0.89], [-3.777, 0.0, -0.89], [-6.294, -7.553, -0.89], [-6.294, -5.036, -0.89], [-1.259, -2.518, -0.89], [-3.777, -2.518, -0.89], [-5.036, -2.518, 0.0], [-2.518, -10.071, 0.0], [-2.518, -7.553, 0.0], [-2.518, -2.518, 0.0], [-5.036, -10.071, 0.0], [-5.036, -7.553, 0.0], [-5.036, -5.036, 0.0], [-2.518, -5.036, 0.0], [-5.036, -1.259, 0.89], [-2.518, -8.812, 0.89], [-2.518, -6.294, 0.89], [-2.518, -1.259, 0.89], [-5.036, -8.812, 0.89], [-5.036, -6.294, 0.89], [-5.036, -3.777, 0.89], [-2.518, -3.777, 0.89], [-3.777, -3.777, 1.78], [-3.777, -1.259, 1.78], [-6.294, -8.812, 1.78], [-1.259, -3.777, 1.78], [-1.259, -1.259, 1.78], [-3.777, -8.812, 1.78], [-3.777, -6.294, 1.78], [-6.294, -6.294, 1.78], [-3.777, -2.518, 2.67], [-6.294, -10.071, 2.67], [-6.294, -7.553, 2.67], [-1.259, -2.518, 2.67], [-3.777, -10.071, 2.67], [-3.777, -7.553, 2.67], [-3.777, -5.036, 2.67], [-1.259, -5.036, 2.67], [-2.518, -5.036, 3.561], [-2.518, -2.518, 3.561], [-5.036, -10.071, 3.561], [-5.036, -5.036, 3.561], [-5.036, -2.518, 3.561], [-2.518, -10.071, 3.561], [-2.518, -7.553, 3.561], [-5.036, -7.553, 3.561], [-5.039, -6.281, 4.448], [-2.517, -1.246, 4.449], [-2.52, -8.826, 4.45], [-5.039, -8.827, 4.449], [-2.523, -6.28, 4.448], [-5.033, -1.245, 4.451], [-5.036, -3.789, 4.45], [-2.517, -3.79, 4.447], [-1.258, -1.244, 5.339], [-3.774, -1.246, 5.34], [-1.26, -3.789, 5.337], [-6.298, -6.279, 5.338], [-6.297, -8.829, 5.34], [-3.781, -6.28, 5.338], [-3.78, -8.828, 5.341], [-3.775, -3.794, 5.336], [-1.262, -2.517, 6.178], [-3.784, -2.521, 6.174], [-6.299, -7.555, 6.174], [-3.784, -7.553, 6.178], [-1.259, -0.002, 6.285], [-3.778, -0.002, 6.281], [-6.303, -5.032, 6.28], [-3.783, -5.036, 6.283], [-2.522, -7.556, 7.024], [-5.039, -2.518, 7.027], [-2.526, -2.52, 7.023], [-5.044, -7.552, 7.028], [-2.521, -0.006, 7.208], [-5.045, -5.032, 7.207], [0.001, 0.0, 7.21], [-2.522, -5.035, 7.21], [-5.045, -3.682, 8.018], [-5.035, -8.721, 8.014], [-2.526, -3.681, 8.017], [-2.524, -1.359, 8.017], [-2.522, -8.717, 8.016], [-5.042, -1.353, 8.018], [-2.528, -6.392, 8.012], [-5.036, -6.385, 8.017], [-3.786, -3.32, 8.82], [-1.267, -3.326, 8.826], [-1.264, -1.712, 8.821], [-6.295, -8.363, 8.817], [-3.784, -1.707, 8.827], [-3.779, -8.358, 8.823], [-3.782, -6.744, 8.829], [-6.298, -6.748, 8.813], [-3.779, -3.777, 9.825], [-6.295, -8.843, 9.816], [-1.266, -3.771, 9.833], [-6.29, -6.264, 9.808], [-1.276, -1.265, 9.825], [-3.767, -1.249, 9.831], [-3.78, -8.782, 9.838], [-3.788, -6.319, 9.839], [-6.076, -7.576, 12.221], [-4.8, -2.542, 12.239], [-3.684, -0.08, 12.477], [-4.938, -5.115, 12.498], [-3.64, -9.748, 12.87], [-2.376, -4.712, 12.887], [-3.512, -7.12, 12.988], [-2.254, -2.085, 12.998], [-5.152, -8.47, 14.51], [-3.897, -3.433, 14.519], [-3.757, -0.82, 14.914], [-5.015, -5.86, 14.924], [-2.558, -7.9, 15.329], [-1.3, -2.863, 15.337], [-2.455, -5.268, 15.542], [-1.198, -0.233, 15.536], [-3.933, -6.515, 17.291], [-2.675, -1.478, 17.291], [-3.827, -3.896, 17.34], [-5.085, -8.933, 17.338], [-1.41, -6.078, 17.972], [-0.152, -1.041, 17.977], [-1.306, -3.461, 18.03], [-2.564, -8.498, 18.033], [-2.782, -4.712, 19.779], [-4.041, -9.747, 19.789], [-2.679, -2.08, 19.987], [-3.937, -7.116, 19.977]]}, "structure_relaxed_in_r2scan": {"lattice_angstrom": [[-5.035, 0.0, 0.0], [-2.518, -10.071, 0.0], [-2.533, -3.547, 34.545]], "species": ["Zr", "Zr", "Ni", "Ni", "Ni", "Ni", "Zr", "Zr", "Ni", "Ni", "Zr", "Zr", "H", "H", "H", "H", "H", "H", "H", "H", "C", "C", "C", "C", "C", "C", "C", "C", "C", "C", "C", "C", "C", "C", "C", "C", "C", "C", "C", "C", "C", "C", "C", "C", "C", "C", "C", "C", "C", "C", "C", "C", "C", "C", "C", "C", "C", "C", "C", "C", "C", "C", "C", "C", "C", "C", "C", "C", "C", "C", "C", "C", "C", "C", "C", "C", "C", "C", "C", "C", "C", "C", "C", "C", "C", "C", "C", "C", "C", "C", "C", "C", "C", "C", "C", "C", "C", "C", "C", "C", "C", "C", "C", "C", "C", "C", "C", "C", "C", "C", "C", "C", "C", "C", "C", "C", "C", "C", "C", "C", "C", "C", "C", "C", "C", "C", "C", "C", "C", "C", "C", "C", "C", "C", "C", "C", "C", "C", "C", "C", "C", "C", "C", "C", "C", "C", "C", "C", "C", "C", "C", "C", "C", "C", "C", "C", "C", "C", "C", "C", "C", "C", "C", "C", "C", "C", "C", "C", "C", "C", "C", "C", "C", "C", "C", "C", "C", "C", "C", "C", "H", "H", "H", "H", "H", "H", "H", "H", "Zr", "Zr", "Ni", "Ni", "Zr", "Zr", "Ni", "Ni", "Ni", "Ni", "Zr", "Zr", "Zr", "Zr", "Ni", "Ni", "Ni", "Ni", "Zr", "Zr", "Zr", "Zr", "Ni", "Ni", "Ni", "Ni", "Zr", "Zr"], "cartesian_positions_angstrom": [[-2.735, -0.495, -14.156], [-3.994, -5.53, -14.157], [-3.808, -2.9, -13.701], [-5.064, -7.937, -13.706], [-5.423, -4.141, -12.113], [-6.669, -9.176, -12.109], [-5.36, -1.516, -12.182], [-6.61, -6.549, -12.182], [-2.8, -1.116, -11.685], [-4.052, -6.153, -11.691], [-2.903, -3.705, -11.407], [-4.138, -8.738, -11.413], [-6.294, -7.574, -8.94], [-6.293, -10.043, -8.946], [-3.773, -7.535, -8.938], [-1.254, -2.526, -8.94], [-6.279, -5.019, -8.938], [-3.787, -5.04, -8.948], [-1.259, -0.01, -8.936], [-3.781, -2.515, -8.939], [-6.296, -9.622, -7.936], [-3.781, -7.997, -7.936], [-6.296, -8.0, -7.93], [-1.262, -2.965, -7.934], [-3.78, -9.622, -7.935], [-1.261, -4.586, -7.931], [-3.777, -4.593, -7.943], [-3.777, -2.97, -7.936], [-5.038, -7.641, -7.124], [-5.04, -9.98, -7.126], [-2.52, -7.641, -7.126], [-2.519, -9.981, -7.128], [-5.034, -4.947, -7.127], [-2.522, -4.944, -7.125], [-5.036, -2.611, -7.127], [-2.522, -2.61, -7.124], [-2.516, -6.293, -6.316], [-2.517, -1.26, -6.316], [-5.038, -6.294, -6.316], [-5.038, -1.26, -6.318], [-5.037, -8.812, -6.138], [-2.519, -8.812, -6.138], [-2.518, -3.776, -6.134], [-5.036, -3.778, -6.136], [-3.778, -1.261, -5.389], [-6.295, -6.296, -5.385], [-1.26, -1.254, -5.386], [-3.777, -6.294, -5.391], [-6.294, -8.814, -5.287], [-1.259, -3.776, -5.285], [-3.778, -8.809, -5.289], [-3.777, -3.778, -5.287], [-6.295, -7.546, -4.446], [-3.777, -2.511, -4.447], [-3.777, -0.011, -4.446], [-1.259, -2.506, -4.447], [-6.294, -5.045, -4.446], [-3.777, -7.542, -4.446], [-1.259, -0.004, -4.445], [-3.777, -5.046, -4.447], [-5.036, -10.071, -3.561], [-5.036, -7.553, -3.561], [-5.036, -5.036, -3.561], [-2.518, -10.071, -3.561], [-2.518, -7.553, -3.561], [-2.518, -5.036, -3.561], [-2.518, -2.518, -3.561], [-5.036, -2.518, -3.561], [-5.036, -8.812, -2.67], [-5.036, -6.294, -2.67], [-5.036, -3.777, -2.67], [-2.518, -8.812, -2.67], [-2.518, -6.294, -2.67], [-2.518, -3.777, -2.67], [-2.518, -1.259, -2.67], [-5.036, -1.259, -2.67], [-1.259, -1.259, -1.78], [-3.777, -8.812, -1.78], [-3.777, -6.294, -1.78], [-3.777, -1.259, -1.78], [-6.294, -8.812, -1.78], [-6.294, -6.294, -1.78], [-1.259, -3.777, -1.78], [-3.777, -3.777, -1.78], [-3.777, -10.071, -0.89], [-3.777, -7.553, -0.89], [-3.777, -5.036, -0.89], [-3.777, 0.0, -0.89], [-6.294, -7.553, -0.89], [-6.294, -5.036, -0.89], [-1.259, -2.518, -0.89], [-3.777, -2.518, -0.89], [-5.036, -2.518, 0.0], [-2.518, -10.071, 0.0], [-2.518, -7.553, 0.0], [-2.518, -2.518, 0.0], [-5.036, -10.071, 0.0], [-5.036, -7.553, 0.0], [-5.036, -5.036, 0.0], [-2.518, -5.036, 0.0], [-5.036, -1.259, 0.89], [-2.518, -8.812, 0.89], [-2.518, -6.294, 0.89], [-2.518, -1.259, 0.89], [-5.036, -8.812, 0.89], [-5.036, -6.294, 0.89], [-5.036, -3.777, 0.89], [-2.518, -3.777, 0.89], [-3.777, -3.777, 1.78], [-3.777, -1.259, 1.78], [-6.294, -8.812, 1.78], [-1.259, -3.777, 1.78], [-1.259, -1.259, 1.78], [-3.777, -8.812, 1.78], [-3.777, -6.294, 1.78], [-6.294, -6.294, 1.78], [-3.777, -2.518, 2.67], [-6.294, -10.071, 2.67], [-6.294, -7.553, 2.67], [-1.259, -2.518, 2.67], [-3.777, -10.071, 2.67], [-3.777, -7.553, 2.67], [-3.777, -5.036, 2.67], [-1.259, -5.036, 2.67], [-2.518, -5.036, 3.561], [-2.518, -2.518, 3.561], [-5.036, -10.071, 3.561], [-5.036, -5.036, 3.561], [-5.036, -2.518, 3.561], [-2.518, -10.071, 3.561], [-2.518, -7.553, 3.561], [-5.036, -7.553, 3.561], [-5.034, -6.28, 4.449], [-2.521, -1.245, 4.451], [-2.516, -8.826, 4.452], [-5.035, -8.826, 4.45], [-2.514, -6.281, 4.447], [-5.036, -1.245, 4.452], [-5.034, -3.791, 4.449], [-2.519, -3.79, 4.45], [-1.261, -1.246, 5.34], [-3.778, -1.242, 5.344], [-1.258, -3.789, 5.337], [-6.293, -6.28, 5.34], [-6.292, -8.826, 5.342], [-3.773, -6.283, 5.335], [-3.776, -8.825, 5.342], [-3.777, -3.792, 5.341], [-1.256, -2.519, 6.177], [-3.775, -2.518, 6.175], [-6.292, -7.552, 6.178], [-3.774, -7.551, 6.177], [-1.259, -0.0, 6.286], [-3.777, 0.002, 6.292], [-6.293, -5.033, 6.283], [-3.773, -5.041, 6.282], [-2.514, -7.553, 7.027], [-5.032, -2.518, 7.025], [-2.517, -2.517, 7.026], [-5.034, -7.553, 7.027], [-2.516, 0.003, 7.214], [-5.033, -5.039, 7.207], [-0.002, 0.004, 7.214], [-2.515, -5.04, 7.21], [-5.034, -3.689, 8.014], [-5.035, -8.719, 8.023], [-2.514, -3.69, 8.018], [-2.517, -1.349, 8.019], [-2.519, -8.717, 8.022], [-5.034, -1.349, 8.016], [-2.52, -6.388, 8.022], [-5.031, -6.386, 8.022], [-3.776, -3.329, 8.822], [-1.254, -3.33, 8.826], [-1.256, -1.71, 8.822], [-6.294, -8.36, 8.829], [-3.777, -1.707, 8.825], [-3.777, -8.362, 8.83], [-3.776, -6.742, 8.834], [-6.293, -6.74, 8.827], [-3.769, -3.778, 9.828], [-6.296, -8.828, 9.83], [-1.26, -3.767, 9.834], [-6.288, -6.278, 9.829], [-1.267, -1.275, 9.829], [-3.768, -1.259, 9.83], [-3.778, -8.785, 9.841], [-3.78, -6.32, 9.844], [-6.094, -7.66, 12.284], [-4.823, -2.624, 12.292], [-3.671, -0.174, 12.574], [-4.926, -5.211, 12.576], [-3.631, -9.854, 13.059], [-2.367, -4.818, 13.064], [-3.568, -7.227, 12.99], [-2.303, -2.191, 12.999], [-5.178, -8.471, 14.582], [-3.918, -3.437, 14.584], [-3.731, -0.807, 15.038], [-4.99, -5.844, 15.041], [-2.56, -7.796, 15.336], [-1.3, -2.762, 15.34], [-2.387, -5.166, 15.72], [-1.129, -0.13, 15.718], [-3.886, -6.41, 17.445], [-2.627, -1.375, 17.444], [-3.847, -3.788, 17.34], [-5.105, -8.823, 17.338], [-1.375, -6.098, 18.085], [-0.115, -1.061, 18.084], [-1.335, -3.475, 17.98], [-2.594, -8.51, 17.977], [-2.836, -4.72, 19.704], [-4.093, -9.755, 19.703], [-2.66, -2.089, 20.085], [-3.922, -7.124, 20.085]]}}, {"contact_face": "(111)", "contact_strains_percent": [-0.3, -5.4], "area_angstrom2": 50.7, "formula": "C160H16Ni20Zr20", "electron_barrier_eV": 4.05, "hole_barrier_eV": 1.24, "interface_energy_J_per_m2": 1.86, "k_mesh": [6, 4, 1], "largest_force_eV_per_angstrom": 0.19, "relaxation_settled": true, "thickest_mixed_layer_angstrom": 0.0, "contact_atoms": 40, "contact_atoms_over_3.6_angstrom_from_the_semiconductors": 38, "structure_from_the_learned_potential": {"lattice_angstrom": [[-5.035, 0.0, 0.0], [-2.518, -10.071, 0.0], [-3.047, -2.239, 34.277]], "species": ["Zr", "Zr", "Zr", "Zr", "Ni", "Ni", "Ni", "Ni", "Zr", "Zr", "Ni", "Ni", "Zr", "Zr", "H", "H", "H", "H", "H", "H", "H", "H", "C", "C", "C", "C", "C", "C", "C", "C", "C", "C", "C", "C", "C", "C", "C", "C", "C", "C", "C", "C", "C", "C", "C", "C", "C", "C", "C", "C", "C", "C", "C", "C", "C", "C", "C", "C", "C", "C", "C", "C", "C", "C", "C", "C", "C", "C", "C", "C", "C", "C", "C", "C", "C", "C", "C", "C", "C", "C", "C", "C", "C", "C", "C", "C", "C", "C", "C", "C", "C", "C", "C", "C", "C", "C", "C", "C", "C", "C", "C", "C", "C", "C", "C", "C", "C", "C", "C", "C", "C", "C", "C", "C", "C", "C", "C", "C", "C", "C", "C", "C", "C", "C", "C", "C", "C", "C", "C", "C", "C", "C", "C", "C", "C", "C", "C", "C", "C", "C", "C", "C", "C", "C", "C", "C", "C", "C", "C", "C", "C", "C", "C", "C", "C", "C", "C", "C", "C", "C", "C", "C", "C", "C", "C", "C", "C", "C", "C", "C", "C", "C", "C", "C", "C", "C", "C", "C", "C", "C", "C", "C", "H", "H", "H", "H", "H", "H", "H", "H", "Zr", "Zr", "Ni", "Ni", "Zr", "Zr", "Ni", "Ni", "Ni", "Ni", "Zr", "Zr", "Zr", "Zr", "Ni", "Ni", "Ni", "Ni", "Zr", "Zr", "Zr", "Zr", "Ni", "Ni", "Ni", "Ni"], "cartesian_positions_angstrom": [[-6.87, -7.837, -14.383], [-3.092, -2.802, -14.376], [-5.577, -4.879, -13.963], [-4.311, -9.915, -13.945], [-4.28, -0.37, -13.61], [-3.028, -5.401, -13.594], [-2.672, -1.667, -12.021], [-6.444, -6.703, -12.027], [-5.16, -2.192, -11.944], [-3.898, -7.23, -11.936], [-4.97, -4.781, -11.511], [-3.724, -9.82, -11.486], [-6.291, -9.286, -11.321], [-2.512, -4.254, -11.314], [-3.787, -10.043, -8.96], [-3.78, -7.579, -8.96], [-6.255, -5.043, -8.947], [-1.259, -2.52, -8.946], [-3.802, -5.03, -8.946], [-3.775, -2.529, -8.939], [-6.291, -7.541, -8.936], [-3.768, -0.05, -8.933], [-3.779, -8.001, -7.944], [-6.296, -8.001, -7.936], [-3.782, -9.616, -7.945], [-6.297, -9.622, -7.94], [-1.261, -2.97, -7.942], [-3.772, -2.971, -7.932], [-1.255, -4.591, -7.939], [-3.773, -4.586, -7.934], [-5.037, -9.978, -7.126], [-2.524, -7.647, -7.131], [-5.034, -7.648, -7.132], [-2.525, -9.98, -7.132], [-5.036, -2.617, -7.128], [-2.514, -2.614, -7.125], [-2.514, -4.946, -7.124], [-5.032, -4.946, -7.122], [-2.52, -1.264, -6.313], [-5.038, -1.262, -6.318], [-5.037, -6.3, -6.314], [-2.519, -6.298, -6.311], [-5.039, -8.807, -6.137], [-2.52, -8.813, -6.147], [-5.035, -3.779, -6.132], [-2.519, -3.778, -6.138], [-1.259, -1.258, -5.389], [-3.781, -1.256, -5.387], [-6.294, -6.297, -5.386], [-3.78, -6.293, -5.385], [-3.774, -8.811, -5.293], [-6.303, -8.81, -5.292], [-1.263, -3.775, -5.287], [-3.774, -3.774, -5.288], [-6.293, -7.544, -4.447], [-1.258, -2.505, -4.447], [-3.777, -5.042, -4.446], [-6.294, -5.047, -4.448], [-3.778, -7.544, -4.448], [-3.777, -2.506, -4.448], [-3.778, -0.006, -4.449], [-1.258, -0.008, -4.45], [-5.036, -10.071, -3.561], [-5.036, -7.553, -3.561], [-5.036, -5.036, -3.561], [-2.518, -10.071, -3.561], [-2.518, -7.553, -3.561], [-2.518, -5.036, -3.561], [-2.518, -2.518, -3.561], [-5.036, -2.518, -3.561], [-5.036, -8.812, -2.67], [-5.036, -6.294, -2.67], [-5.036, -3.777, -2.67], [-2.518, -8.812, -2.67], [-2.518, -6.294, -2.67], [-2.518, -3.777, -2.67], [-2.518, -1.259, -2.67], [-5.036, -1.259, -2.67], [-1.259, -1.259, -1.78], [-3.777, -8.812, -1.78], [-3.777, -6.294, -1.78], [-3.777, -1.259, -1.78], [-6.294, -8.812, -1.78], [-6.294, -6.294, -1.78], [-1.259, -3.777, -1.78], [-3.777, -3.777, -1.78], [-3.777, -10.071, -0.89], [-3.777, -7.553, -0.89], [-3.777, -5.036, -0.89], [-3.777, 0.0, -0.89], [-6.294, -7.553, -0.89], [-6.294, -5.036, -0.89], [-1.259, -2.518, -0.89], [-3.777, -2.518, -0.89], [-5.036, -2.518, 0.0], [-2.518, -10.071, 0.0], [-2.518, -7.553, 0.0], [-2.518, -2.518, 0.0], [-5.036, -10.071, 0.0], [-5.036, -7.553, 0.0], [-5.036, -5.036, 0.0], [-2.518, -5.036, 0.0], [-5.036, -1.259, 0.89], [-2.518, -8.812, 0.89], [-2.518, -6.294, 0.89], [-2.518, -1.259, 0.89], [-5.036, -8.812, 0.89], [-5.036, -6.294, 0.89], [-5.036, -3.777, 0.89], [-2.518, -3.777, 0.89], [-3.777, -3.777, 1.78], [-3.777, -1.259, 1.78], [-6.294, -8.812, 1.78], [-1.259, -3.777, 1.78], [-1.259, -1.259, 1.78], [-3.777, -8.812, 1.78], [-3.777, -6.294, 1.78], [-6.294, -6.294, 1.78], [-3.777, -2.518, 2.67], [-6.294, -10.071, 2.67], [-6.294, -7.553, 2.67], [-1.259, -2.518, 2.67], [-3.777, -10.071, 2.67], [-3.777, -7.553, 2.67], [-3.777, -5.036, 2.67], [-1.259, -5.036, 2.67], [-2.518, -5.036, 3.561], [-2.518, -2.518, 3.561], [-5.036, -10.071, 3.561], [-5.036, -5.036, 3.561], [-5.036, -2.518, 3.561], [-2.518, -10.071, 3.561], [-2.518, -7.553, 3.561], [-5.036, -7.553, 3.561], [-5.032, -3.79, 4.448], [-2.514, -6.28, 4.449], [-5.034, -6.28, 4.453], [-5.037, -8.824, 4.45], [-2.521, -1.247, 4.45], [-2.517, -8.828, 4.447], [-2.517, -3.791, 4.452], [-5.034, -1.246, 4.456], [-3.773, -6.28, 5.338], [-3.775, -8.827, 5.338], [-6.294, -6.279, 5.343], [-3.777, -3.793, 5.339], [-3.774, -1.245, 5.341], [-1.263, -1.243, 5.341], [-6.296, -8.829, 5.337], [-1.256, -3.788, 5.338], [-3.772, -7.552, 6.172], [-3.777, -2.518, 6.175], [-6.295, -7.558, 6.176], [-1.257, -2.517, 6.178], [-3.78, -5.035, 6.282], [-3.776, -0.001, 6.281], [-1.258, 0.001, 6.28], [-1.26, -5.031, 6.285], [-2.519, -7.556, 7.029], [-2.519, -2.518, 7.025], [-5.033, -7.551, 7.02], [-5.033, -2.515, 7.026], [-5.036, -5.033, 7.209], [-2.522, -5.036, 7.204], [-2.514, 0.0, 7.204], [-7.554, -10.07, 7.203], [-2.515, -6.386, 8.016], [-2.515, -8.72, 8.015], [-5.036, -8.717, 8.01], [-5.029, -1.349, 8.018], [-2.517, -3.682, 8.017], [-5.031, -3.679, 8.014], [-5.029, -6.388, 8.014], [-2.522, -1.35, 8.018], [-3.773, -6.748, 8.823], [-6.291, -8.364, 8.825], [-3.776, -8.362, 8.816], [-1.259, -1.704, 8.817], [-1.256, -3.326, 8.827], [-6.289, -6.75, 8.82], [-3.775, -3.321, 8.826], [-3.772, -1.711, 8.826], [-6.286, -8.807, 9.831], [-3.73, -6.294, 9.83], [-1.252, -1.2, 9.809], [-3.784, -8.796, 9.824], [-1.255, -3.79, 9.825], [-6.315, -6.297, 9.828], [-3.778, -3.756, 9.837], [-3.764, -1.287, 9.841], [-5.076, -7.04, 12.184], [-1.295, -2.008, 12.195], [-3.868, -1.475, 12.388], [-2.624, -6.515, 12.416], [-3.681, -4.064, 12.815], [-2.42, -9.101, 12.829], [-1.137, -4.592, 12.904], [-4.908, -9.629, 12.901], [-4.539, -5.896, 14.455], [-0.773, -0.855, 14.477], [-3.259, -1.375, 14.837], [-1.99, -6.41, 14.856], [-4.482, -8.488, 15.255], [-5.74, -3.455, 15.262], [-6.979, -9.03, 15.479], [-3.2, -3.997, 15.468], [-2.922, -0.149, 17.213], [-1.676, -5.182, 17.229], [-4.158, -5.725, 17.26], [-0.371, -0.69, 17.27], [-2.717, -2.769, 17.883], [-6.484, -7.806, 17.892], [-3.931, -8.346, 17.941], [-5.201, -3.308, 17.954], [-2.388, -9.539, 19.679], [-3.643, -4.505, 19.669]]}, "structure_relaxed_in_r2scan": {"lattice_angstrom": [[-5.035, 0.0, 0.0], [-2.518, -10.071, 0.0], [-3.121, -2.306, 34.557]], "species": ["Zr", "Zr", "Zr", "Zr", "Ni", "Ni", "Ni", "Ni", "Zr", "Zr", "Ni", "Ni", "Zr", "Zr", "H", "H", "H", "H", "H", "H", "H", "H", "C", "C", "C", "C", "C", "C", "C", "C", "C", "C", "C", "C", "C", "C", "C", "C", "C", "C", "C", "C", "C", "C", "C", "C", "C", "C", "C", "C", "C", "C", "C", "C", "C", "C", "C", "C", "C", "C", "C", "C", "C", "C", "C", "C", "C", "C", "C", "C", "C", "C", "C", "C", "C", "C", "C", "C", "C", "C", "C", "C", "C", "C", "C", "C", "C", "C", "C", "C", "C", "C", "C", "C", "C", "C", "C", "C", "C", "C", "C", "C", "C", "C", "C", "C", "C", "C", "C", "C", "C", "C", "C", "C", "C", "C", "C", "C", "C", "C", "C", "C", "C", "C", "C", "C", "C", "C", "C", "C", "C", "C", "C", "C", "C", "C", "C", "C", "C", "C", "C", "C", "C", "C", "C", "C", "C", "C", "C", "C", "C", "C", "C", "C", "C", "C", "C", "C", "C", "C", "C", "C", "C", "C", "C", "C", "C", "C", "C", "C", "C", "C", "C", "C", "C", "C", "C", "C", "C", "C", "C", "C", "H", "H", "H", "H", "H", "H", "H", "H", "Zr", "Zr", "Ni", "Ni", "Zr", "Zr", "Ni", "Ni", "Ni", "Ni", "Zr", "Zr", "Zr", "Zr", "Ni", "Ni", "Ni", "Ni", "Zr", "Zr", "Zr", "Zr", "Ni", "Ni", "Ni", "Ni"], "cartesian_positions_angstrom": [[-6.764, -7.756, -14.463], [-2.992, -2.721, -14.456], [-5.556, -4.836, -14.24], [-4.298, -9.873, -14.23], [-4.289, -0.275, -13.72], [-3.027, -5.311, -13.722], [-2.735, -1.576, -12.094], [-6.507, -6.609, -12.1], [-5.224, -2.162, -12.231], [-3.961, -7.202, -12.235], [-4.951, -4.736, -11.794], [-3.699, -9.771, -11.771], [-6.292, -9.234, -11.431], [-2.513, -4.204, -11.433], [-3.782, -10.043, -8.953], [-3.78, -7.584, -8.953], [-6.277, -5.025, -8.948], [-1.26, -2.526, -8.949], [-3.791, -5.02, -8.949], [-3.778, -2.53, -8.952], [-6.3, -7.556, -8.951], [-3.781, -0.016, -8.943], [-3.78, -8.002, -7.939], [-6.3, -7.999, -7.944], [-3.779, -9.622, -7.94], [-6.3, -9.621, -7.939], [-1.26, -2.966, -7.943], [-3.775, -2.964, -7.944], [-1.26, -4.587, -7.938], [-3.774, -4.584, -7.936], [-5.038, -9.982, -7.133], [-2.522, -7.641, -7.128], [-5.04, -7.641, -7.131], [-2.524, -9.983, -7.129], [-5.036, -2.608, -7.135], [-2.518, -2.607, -7.132], [-2.517, -4.946, -7.13], [-5.034, -4.946, -7.132], [-2.519, -1.26, -6.321], [-5.034, -1.263, -6.32], [-5.038, -6.293, -6.319], [-2.517, -6.292, -6.316], [-5.039, -8.812, -6.142], [-2.518, -8.812, -6.139], [-5.036, -3.775, -6.143], [-2.518, -3.775, -6.14], [-1.26, -1.258, -5.394], [-3.776, -1.258, -5.391], [-6.294, -6.296, -5.391], [-3.778, -6.296, -5.393], [-3.78, -8.813, -5.291], [-6.295, -8.812, -5.29], [-1.259, -3.777, -5.291], [-3.777, -3.777, -5.292], [-6.294, -7.545, -4.45], [-1.259, -2.508, -4.451], [-3.776, -5.045, -4.451], [-6.295, -5.045, -4.451], [-3.777, -7.546, -4.45], [-3.776, -2.51, -4.45], [-3.776, -0.008, -4.448], [-1.259, -0.01, -4.45], [-5.036, -10.071, -3.561], [-5.036, -7.553, -3.561], [-5.036, -5.036, -3.561], [-2.518, -10.071, -3.561], [-2.518, -7.553, -3.561], [-2.518, -5.036, -3.561], [-2.518, -2.518, -3.561], [-5.036, -2.518, -3.561], [-5.036, -8.812, -2.67], [-5.036, -6.294, -2.67], [-5.036, -3.777, -2.67], [-2.518, -8.812, -2.67], [-2.518, -6.294, -2.67], [-2.518, -3.777, -2.67], [-2.518, -1.259, -2.67], [-5.036, -1.259, -2.67], [-1.259, -1.259, -1.78], [-3.777, -8.812, -1.78], [-3.777, -6.294, -1.78], [-3.777, -1.259, -1.78], [-6.294, -8.812, -1.78], [-6.294, -6.294, -1.78], [-1.259, -3.777, -1.78], [-3.777, -3.777, -1.78], [-3.777, -10.071, -0.89], [-3.777, -7.553, -0.89], [-3.777, -5.036, -0.89], [-3.777, 0.0, -0.89], [-6.294, -7.553, -0.89], [-6.294, -5.036, -0.89], [-1.259, -2.518, -0.89], [-3.777, -2.518, -0.89], [-5.036, -2.518, 0.0], [-2.518, -10.071, 0.0], [-2.518, -7.553, 0.0], [-2.518, -2.518, 0.0], [-5.036, -10.071, 0.0], [-5.036, -7.553, 0.0], [-5.036, -5.036, 0.0], [-2.518, -5.036, 0.0], [-5.036, -1.259, 0.89], [-2.518, -8.812, 0.89], [-2.518, -6.294, 0.89], [-2.518, -1.259, 0.89], [-5.036, -8.812, 0.89], [-5.036, -6.294, 0.89], [-5.036, -3.777, 0.89], [-2.518, -3.777, 0.89], [-3.777, -3.777, 1.78], [-3.777, -1.259, 1.78], [-6.294, -8.812, 1.78], [-1.259, -3.777, 1.78], [-1.259, -1.259, 1.78], [-3.777, -8.812, 1.78], [-3.777, -6.294, 1.78], [-6.294, -6.294, 1.78], [-3.777, -2.518, 2.67], [-6.294, -10.071, 2.67], [-6.294, -7.553, 2.67], [-1.259, -2.518, 2.67], [-3.777, -10.071, 2.67], [-3.777, -7.553, 2.67], [-3.777, -5.036, 2.67], [-1.259, -5.036, 2.67], [-2.518, -5.036, 3.561], [-2.518, -2.518, 3.561], [-5.036, -10.071, 3.561], [-5.036, -5.036, 3.561], [-5.036, -2.518, 3.561], [-2.518, -10.071, 3.561], [-2.518, -7.553, 3.561], [-5.036, -7.553, 3.561], [-5.036, -3.791, 4.449], [-2.518, -6.28, 4.449], [-5.035, -6.28, 4.449], [-5.033, -8.826, 4.45], [-2.516, -1.245, 4.449], [-2.517, -8.826, 4.45], [-2.517, -3.791, 4.45], [-5.036, -1.245, 4.451], [-3.776, -6.281, 5.34], [-3.775, -8.825, 5.341], [-6.294, -6.281, 5.339], [-3.777, -3.788, 5.34], [-3.775, -1.246, 5.34], [-1.259, -1.244, 5.341], [-6.293, -8.824, 5.339], [-1.258, -3.789, 5.34], [-3.777, -7.553, 6.18], [-3.777, -2.516, 6.18], [-6.295, -7.552, 6.178], [-1.26, -2.517, 6.177], [-3.778, -5.035, 6.288], [-3.773, 0.001, 6.286], [-1.257, 0.0, 6.287], [-1.258, -5.035, 6.286], [-2.517, -7.554, 7.028], [-2.517, -2.519, 7.029], [-5.037, -7.554, 7.027], [-5.038, -2.516, 7.028], [-5.037, -5.033, 7.216], [-2.517, -5.03, 7.215], [-2.514, 0.003, 7.212], [-7.551, -10.07, 7.211], [-2.518, -6.383, 8.02], [-2.518, -8.722, 8.019], [-5.038, -8.721, 8.02], [-5.036, -1.347, 8.023], [-2.518, -3.684, 8.025], [-5.037, -3.684, 8.022], [-5.036, -6.384, 8.021], [-2.525, -1.346, 8.022], [-3.778, -6.745, 8.826], [-6.296, -8.363, 8.828], [-3.778, -8.365, 8.826], [-1.263, -1.705, 8.829], [-1.259, -3.325, 8.836], [-6.294, -6.743, 8.827], [-3.778, -3.324, 8.832], [-3.78, -1.704, 8.834], [-6.296, -8.798, 9.837], [-3.758, -6.304, 9.837], [-1.261, -1.23, 9.831], [-3.779, -8.794, 9.836], [-1.259, -3.768, 9.842], [-6.317, -6.298, 9.836], [-3.779, -3.744, 9.846], [-3.776, -1.282, 9.847], [-5.041, -7.069, 12.278], [-1.263, -2.04, 12.28], [-3.854, -1.502, 12.615], [-2.601, -6.537, 12.638], [-3.591, -4.072, 13.082], [-2.328, -9.112, 13.078], [-1.046, -4.665, 12.946], [-4.818, -9.697, 12.941], [-4.527, -5.96, 14.567], [-0.748, -0.925, 14.568], [-3.256, -1.398, 15.073], [-1.998, -6.435, 15.083], [-4.562, -8.549, 15.299], [-5.828, -3.515, 15.307], [-7.065, -9.031, 15.718], [-3.295, -3.993, 15.723], [-3.017, -0.158, 17.455], [-1.765, -5.193, 17.464], [-4.245, -5.773, 17.326], [-0.463, -0.74, 17.323], [-2.659, -2.766, 18.076], [-6.431, -7.804, 18.072], [-3.875, -8.383, 17.934], [-5.14, -3.347, 17.942], [-2.347, -9.583, 19.677], [-3.612, -4.544, 19.682]]}}, {"contact_face": "(001)", "contact_strains_percent": [2.7, 0.4], "area_angstrom2": 50.7, "formula": "C160H16Ni24Zr24", "electron_barrier_eV": 4.07, "hole_barrier_eV": 1.22, "interface_energy_J_per_m2": 2.1, "k_mesh": [4, 4, 1], "largest_force_eV_per_angstrom": 0.115, "relaxation_settled": true, "thickest_mixed_layer_angstrom": 0.0, "contact_atoms": 48, "contact_atoms_over_3.6_angstrom_from_the_semiconductors": 48, "structure_from_the_learned_potential": {"lattice_angstrom": [[5.035, 5.035, 0.0], [-5.035, 5.035, 0.0], [3.361, 1.157, 37.226]], "species": ["Ni", "Ni", "Ni", "Zr", "Zr", "Zr", "Zr", "Zr", "Zr", "Ni", "Ni", "Ni", "H", "H", "H", "H", "H", "H", "H", "H", "C", "C", "C", "C", "C", "C", "C", "C", "C", "C", "C", "C", "C", "C", "C", "C", "C", "C", "C", "C", "C", "C", "C", "C", "C", "C", "C", "C", "C", "C", "C", "C", "C", "C", "C", "C", "C", "C", "C", "C", "C", "C", "C", "C", "C", "C", "C", "C", "C", "C", "C", "C", "C", "C", "C", "C", "C", "C", "C", "C", "C", "C", "C", "C", "C", "C", "C", "C", "C", "C", "C", "C", "C", "C", "C", "C", "C", "C", "C", "C", "C", "C", "C", "C", "C", "C", "C", "C", "C", "C", "C", "C", "C", "C", "C", "C", "C", "C", "C", "C", "C", "C", "C", "C", "C", "C", "C", "C", "C", "C", "C", "C", "C", "C", "C", "C", "C", "C", "C", "C", "C", "C", "C", "C", "C", "C", "C", "C", "C", "C", "C", "C", "C", "C", "C", "C", "C", "C", "C", "C", "C", "C", "C", "C", "C", "C", "C", "C", "C", "C", "C", "C", "C", "C", "C", "C", "C", "C", "C", "C", "H", "H", "H", "H", "H", "H", "H", "H", "Ni", "Ni", "Zr", "Ni", "Zr", "Zr", "Zr", "Zr", "Zr", "Ni", "Ni", "Ni", "Ni", "Ni", "Ni", "Zr", "Zr", "Zr", "Zr", "Zr", "Zr", "Ni", "Ni", "Ni", "Ni", "Ni", "Ni", "Zr", "Zr", "Zr", "Zr", "Zr", "Zr", "Ni", "Ni", "Ni"], "cartesian_positions_angstrom": [[-2.959, 4.669, -14.942], [0.463, 4.671, -14.94], [3.778, 4.674, -14.943], [-1.255, 2.416, -14.942], [0.432, 7.457, -14.933], [2.094, 2.422, -14.931], [-1.25, 5.186, -13.164], [-4.627, 5.182, -13.109], [2.123, 5.184, -13.101], [-1.251, 7.942, -13.104], [0.394, 2.916, -13.079], [-2.904, 2.918, -13.078], [0.007, 3.764, -10.724], [-2.514, 3.77, -10.716], [-0.004, 8.787, -10.722], [-2.516, 6.304, -10.712], [2.526, 3.751, -10.718], [0.004, 6.302, -10.712], [0.007, 1.291, -10.707], [2.524, 6.327, -10.713], [-2.513, 4.224, -9.705], [0.001, 4.22, -9.714], [-2.512, 5.839, -9.711], [2.52, 4.223, -9.718], [2.519, 5.841, -9.714], [0.002, 9.256, -9.72], [-0.003, 5.837, -9.711], [0.008, 0.803, -9.71], [-3.77, 6.196, -8.903], [-1.255, 3.863, -8.904], [3.779, 3.866, -8.908], [3.78, 6.196, -8.906], [1.26, 3.868, -8.907], [-3.777, 3.864, -8.906], [-1.257, 6.196, -8.901], [1.259, 6.194, -8.907], [1.26, 2.514, -8.099], [-1.258, 2.512, -8.095], [-1.256, 7.549, -8.094], [1.261, 7.546, -8.097], [3.779, 5.03, -7.916], [-1.26, 5.029, -7.914], [-3.776, 5.03, -7.914], [1.263, 5.032, -7.914], [-2.518, 2.514, -7.167], [2.517, 2.514, -7.171], [0.004, 7.549, -7.168], [0.002, 2.516, -7.171], [0.002, -0.005, -7.063], [-2.517, 5.03, -7.063], [2.521, 5.033, -7.064], [0.001, 5.033, -7.067], [-2.517, 6.306, -6.227], [2.518, 3.758, -6.228], [-2.516, 3.759, -6.224], [-0.002, 8.793, -6.226], [-0.002, 1.271, -6.228], [0.005, 3.76, -6.228], [2.518, 6.305, -6.226], [0.002, 6.304, -6.226], [1.258, 8.795, -5.34], [1.258, 1.272, -5.341], [-1.259, 1.272, -5.336], [-1.261, 8.793, -5.337], [1.26, 6.307, -5.336], [-1.254, 3.76, -5.34], [1.262, 3.759, -5.337], [-1.257, 6.307, -5.338], [-3.776, 5.034, -4.457], [1.259, 5.032, -4.454], [3.776, 5.032, -4.456], [-1.259, 5.032, -4.456], [1.258, 7.552, -4.442], [-1.258, 2.517, -4.443], [-1.259, 7.549, -4.442], [1.259, 2.514, -4.443], [0.0, 0.0, -3.561], [0.0, 2.518, -3.561], [-2.518, 2.518, -3.561], [-2.518, 5.036, -3.561], [2.518, 2.518, -3.561], [2.518, 5.036, -3.561], [0.0, 5.036, -3.561], [0.0, 7.553, -3.561], [0.0, 1.259, -2.67], [0.0, 3.777, -2.67], [-2.518, 3.777, -2.67], [-2.518, 6.294, -2.67], [2.518, 3.777, -2.67], [2.518, 6.294, -2.67], [0.0, 6.294, -2.67], [0.0, 8.812, -2.67], [-3.777, 3.777, -1.78], [1.259, 1.259, -1.78], [-1.259, 1.259, -1.78], [-1.259, 3.777, -1.78], [-1.259, 6.294, -1.78], [3.777, 3.777, -1.78], [1.259, 3.777, -1.78], [1.259, 6.294, -1.78], [-3.777, 5.036, -0.89], [1.259, 2.518, -0.89], [-1.259, 2.518, -0.89], [-1.259, 5.036, -0.89], [-1.259, 7.553, -0.89], [3.777, 5.036, -0.89], [1.259, 5.036, -0.89], [1.259, 7.553, -0.89], [-2.518, 2.518, 0.0], [-2.518, 5.036, 0.0], [0.0, 0.0, 0.0], [0.0, 2.518, 0.0], [0.0, 5.036, 0.0], [0.0, 7.553, 0.0], [2.518, 2.518, 0.0], [2.518, 5.036, 0.0], [-2.518, 3.777, 0.89], [-2.518, 6.294, 0.89], [0.0, 1.259, 0.89], [0.0, 3.777, 0.89], [0.0, 6.294, 0.89], [0.0, 8.812, 0.89], [2.518, 3.777, 0.89], [2.518, 6.294, 0.89], [-1.259, 1.259, 1.78], [-1.259, 3.777, 1.78], [-3.777, 3.777, 1.78], [1.259, 1.259, 1.78], [1.259, 3.777, 1.78], [1.259, 6.294, 1.78], [-1.259, 6.294, 1.78], [3.777, 3.777, 1.78], [-1.259, 2.518, 2.67], [-1.259, 5.036, 2.67], [-3.777, 5.036, 2.67], [1.259, 2.518, 2.67], [1.259, 5.036, 2.67], [1.259, 7.553, 2.67], [-1.259, 7.553, 2.67], [3.777, 5.036, 2.67], [0.0, 0.0, 3.561], [0.0, 2.518, 3.561], [-2.518, 2.518, 3.561], [-2.518, 5.036, 3.561], [2.518, 2.518, 3.561], [2.518, 5.036, 3.561], [0.0, 5.036, 3.561], [0.0, 7.553, 3.561], [2.521, 3.776, 4.404], [-2.52, 3.777, 4.408], [0.002, 3.777, 4.404], [-0.003, 8.812, 4.404], [0.0, 6.294, 4.498], [-2.516, 6.293, 4.498], [-0.005, 1.258, 4.498], [2.514, 6.294, 4.5], [1.262, 3.775, 5.25], [-3.782, 3.781, 5.254], [-1.257, 3.78, 5.251], [-1.259, 8.814, 5.258], [1.257, 1.259, 5.421], [-1.258, 6.294, 5.427], [1.256, 6.293, 5.43], [-1.262, 1.26, 5.428], [1.258, 2.61, 6.235], [-3.775, 4.948, 6.242], [-1.267, 2.614, 6.238], [-1.256, 7.647, 6.242], [3.776, 4.944, 6.246], [-1.261, 4.945, 6.242], [1.256, 7.648, 6.236], [1.258, 4.939, 6.24], [-0.004, 2.97, 7.036], [2.515, 2.967, 7.044], [-0.003, 4.588, 7.047], [0.003, 9.624, 7.051], [-2.518, 4.588, 7.05], [0.003, 8.007, 7.051], [2.516, 4.585, 7.052], [-2.524, 2.972, 7.046], [-2.518, 7.522, 8.044], [-0.002, 2.514, 8.039], [-0.001, 0.021, 8.053], [0.002, 7.521, 8.049], [2.511, 7.548, 8.049], [2.528, 5.056, 8.052], [-2.523, 5.043, 8.059], [-0.001, 5.044, 8.056], [0.389, 5.945, 10.437], [-2.91, 5.947, 10.437], [0.404, 8.712, 10.447], [3.777, 5.954, 10.457], [2.116, 3.676, 10.45], [-1.258, 3.678, 10.526], [2.092, 6.443, 12.284], [0.429, 1.407, 12.285], [-1.257, 6.45, 12.297], [3.781, 4.187, 12.289], [-2.978, 4.193, 12.292], [0.463, 4.193, 12.292], [0.432, 5.837, 14.299], [3.784, 5.84, 14.296], [-2.937, 5.837, 14.3], [0.421, 8.663, 14.328], [-1.256, 3.631, 14.297], [2.104, 3.628, 14.326], [0.425, 1.37, 16.29], [-1.25, 6.401, 16.287], [2.108, 6.405, 16.286], [0.419, 4.176, 16.293], [3.783, 4.178, 16.296], [-2.921, 4.176, 16.292], [0.437, 5.844, 18.284], [3.78, 5.843, 18.285], [-2.924, 5.841, 18.281], [0.429, 8.651, 18.284], [-1.253, 3.616, 18.29], [2.105, 3.619, 18.287], [0.431, 1.356, 20.249], [-1.25, 6.391, 20.253], [2.109, 6.389, 20.276], [0.426, 4.18, 20.277], [3.791, 4.18, 20.277], [-2.93, 4.177, 20.281]]}, "structure_relaxed_in_r2scan": {"lattice_angstrom": [[5.035, 5.035, 0.0], [-5.035, 5.035, 0.0], [3.347, 1.01, 37.758]], "species": ["Ni", "Ni", "Ni", "Zr", "Zr", "Zr", "Zr", "Zr", "Zr", "Ni", "Ni", "Ni", "H", "H", "H", "H", "H", "H", "H", "H", "C", "C", "C", "C", "C", "C", "C", "C", "C", "C", "C", "C", "C", "C", "C", "C", "C", "C", "C", "C", "C", "C", "C", "C", "C", "C", "C", "C", "C", "C", "C", "C", "C", "C", "C", "C", "C", "C", "C", "C", "C", "C", "C", "C", "C", "C", "C", "C", "C", "C", "C", "C", "C", "C", "C", "C", "C", "C", "C", "C", "C", "C", "C", "C", "C", "C", "C", "C", "C", "C", "C", "C", "C", "C", "C", "C", "C", "C", "C", "C", "C", "C", "C", "C", "C", "C", "C", "C", "C", "C", "C", "C", "C", "C", "C", "C", "C", "C", "C", "C", "C", "C", "C", "C", "C", "C", "C", "C", "C", "C", "C", "C", "C", "C", "C", "C", "C", "C", "C", "C", "C", "C", "C", "C", "C", "C", "C", "C", "C", "C", "C", "C", "C", "C", "C", "C", "C", "C", "C", "C", "C", "C", "C", "C", "C", "C", "C", "C", "C", "C", "C", "C", "C", "C", "C", "C", "C", "C", "C", "C", "H", "H", "H", "H", "H", "H", "H", "H", "Ni", "Ni", "Zr", "Ni", "Zr", "Zr", "Zr", "Zr", "Zr", "Ni", "Ni", "Ni", "Ni", "Ni", "Ni", "Zr", "Zr", "Zr", "Zr", "Zr", "Zr", "Ni", "Ni", "Ni", "Ni", "Ni", "Ni", "Zr", "Zr", "Zr", "Zr", "Zr", "Zr", "Ni", "Ni", "Ni"], "cartesian_positions_angstrom": [[-2.926, 4.813, -15.294], [0.441, 4.813, -15.294], [3.794, 4.813, -15.296], [-1.242, 2.535, -15.314], [0.437, 7.573, -15.314], [2.115, 2.537, -15.314], [-1.242, 5.234, -13.468], [-4.604, 5.233, -13.456], [2.119, 5.233, -13.457], [-1.242, 8.114, -13.447], [0.437, 3.078, -13.446], [-2.922, 3.079, -13.446], [0.002, 3.79, -10.729], [-2.519, 3.792, -10.727], [-0.003, 8.819, -10.726], [-2.519, 6.288, -10.727], [2.52, 3.782, -10.727], [0.001, 6.287, -10.726], [-0.001, 1.263, -10.727], [2.52, 6.297, -10.727], [-2.516, 4.225, -9.716], [-0.0, 4.224, -9.719], [-2.516, 5.846, -9.72], [2.517, 4.226, -9.72], [2.516, 5.847, -9.721], [0.0, 9.262, -9.72], [-0.002, 5.845, -9.72], [0.002, 0.812, -9.722], [-3.775, 6.204, -8.911], [-1.258, 3.868, -8.908], [3.776, 3.868, -8.912], [3.777, 6.205, -8.913], [1.259, 3.868, -8.91], [-3.777, 3.867, -8.91], [-1.26, 6.203, -8.91], [1.257, 6.204, -8.912], [1.26, 2.518, -8.104], [-1.258, 2.518, -8.102], [-1.26, 7.553, -8.105], [1.258, 7.553, -8.104], [3.776, 5.037, -7.92], [-1.258, 5.037, -7.917], [-3.776, 5.036, -7.919], [1.259, 5.037, -7.918], [-2.518, 2.518, -7.178], [2.518, 2.518, -7.177], [-0.002, 7.552, -7.178], [0.002, 2.518, -7.177], [0.0, -0.0, -7.068], [-2.517, 5.036, -7.067], [2.518, 5.036, -7.068], [0.0, 5.037, -7.066], [-2.517, 6.31, -6.23], [2.518, 3.762, -6.232], [-2.518, 3.761, -6.23], [-0.002, 8.796, -6.232], [-0.0, 1.274, -6.232], [0.001, 3.762, -6.23], [2.517, 6.31, -6.231], [0.0, 6.311, -6.23], [1.257, 8.798, -5.342], [1.259, 1.274, -5.342], [-1.259, 1.272, -5.342], [-1.26, 8.798, -5.341], [1.259, 6.308, -5.34], [-1.258, 3.762, -5.342], [1.26, 3.764, -5.341], [-1.258, 6.309, -5.34], [-3.777, 5.036, -4.456], [1.259, 5.036, -4.454], [3.776, 5.035, -4.455], [-1.259, 5.035, -4.455], [1.259, 7.554, -4.446], [-1.259, 2.517, -4.446], [-1.259, 7.554, -4.445], [1.259, 2.519, -4.446], [0.0, 0.0, -3.561], [0.0, 2.518, -3.561], [-2.518, 2.518, -3.561], [-2.518, 5.036, -3.561], [2.518, 2.518, -3.561], [2.518, 5.036, -3.561], [0.0, 5.036, -3.561], [0.0, 7.553, -3.561], [0.0, 1.259, -2.67], [0.0, 3.777, -2.67], [-2.518, 3.777, -2.67], [-2.518, 6.294, -2.67], [2.518, 3.777, -2.67], [2.518, 6.294, -2.67], [0.0, 6.294, -2.67], [0.0, 8.812, -2.67], [-3.777, 3.777, -1.78], [1.259, 1.259, -1.78], [-1.259, 1.259, -1.78], [-1.259, 3.777, -1.78], [-1.259, 6.294, -1.78], [3.777, 3.777, -1.78], [1.259, 3.777, -1.78], [1.259, 6.294, -1.78], [-3.777, 5.036, -0.89], [1.259, 2.518, -0.89], [-1.259, 2.518, -0.89], [-1.259, 5.036, -0.89], [-1.259, 7.553, -0.89], [3.777, 5.036, -0.89], [1.259, 5.036, -0.89], [1.259, 7.553, -0.89], [-2.518, 2.518, 0.0], [-2.518, 5.036, 0.0], [0.0, 0.0, 0.0], [0.0, 2.518, 0.0], [0.0, 5.036, 0.0], [0.0, 7.553, 0.0], [2.518, 2.518, 0.0], [2.518, 5.036, 0.0], [-2.518, 3.777, 0.89], [-2.518, 6.294, 0.89], [0.0, 1.259, 0.89], [0.0, 3.777, 0.89], [0.0, 6.294, 0.89], [0.0, 8.812, 0.89], [2.518, 3.777, 0.89], [2.518, 6.294, 0.89], [-1.259, 1.259, 1.78], [-1.259, 3.777, 1.78], [-3.777, 3.777, 1.78], [1.259, 1.259, 1.78], [1.259, 3.777, 1.78], [1.259, 6.294, 1.78], [-1.259, 6.294, 1.78], [3.777, 3.777, 1.78], [-1.259, 2.518, 2.67], [-1.259, 5.036, 2.67], [-3.777, 5.036, 2.67], [1.259, 2.518, 2.67], [1.259, 5.036, 2.67], [1.259, 7.553, 2.67], [-1.259, 7.553, 2.67], [3.777, 5.036, 2.67], [0.0, 0.0, 3.561], [0.0, 2.518, 3.561], [-2.518, 2.518, 3.561], [-2.518, 5.036, 3.561], [2.518, 2.518, 3.561], [2.518, 5.036, 3.561], [0.0, 5.036, 3.561], [0.0, 7.553, 3.561], [2.518, 3.777, 4.405], [-2.518, 3.777, 4.404], [-0.0, 3.777, 4.404], [-0.0, 8.812, 4.405], [0.0, 6.295, 4.502], [-2.518, 6.294, 4.501], [-0.0, 1.259, 4.501], [2.518, 6.294, 4.502], [1.259, 3.778, 5.254], [-3.777, 3.778, 5.254], [-1.259, 3.777, 5.252], [-1.258, 8.813, 5.256], [1.258, 1.26, 5.429], [-1.26, 6.294, 5.43], [1.259, 6.294, 5.431], [-1.258, 1.257, 5.43], [1.259, 2.609, 6.241], [-3.776, 4.948, 6.242], [-1.26, 2.608, 6.239], [-1.257, 7.642, 6.244], [3.777, 4.946, 6.246], [-1.26, 4.946, 6.242], [1.259, 7.644, 6.242], [1.258, 4.946, 6.244], [-0.002, 2.966, 7.047], [2.518, 2.966, 7.05], [-0.002, 4.59, 7.051], [0.003, 9.626, 7.054], [-2.518, 4.592, 7.052], [0.002, 8.003, 7.053], [2.517, 4.59, 7.054], [-2.517, 2.968, 7.049], [-2.514, 7.549, 8.055], [0.002, 2.526, 8.054], [-0.003, 0.002, 8.061], [-0.002, 7.549, 8.057], [2.515, 7.563, 8.055], [2.522, 5.039, 8.06], [-2.522, 5.028, 8.063], [0.003, 5.028, 8.062], [0.428, 5.878, 10.663], [-2.932, 5.878, 10.663], [0.418, 8.756, 10.671], [3.784, 5.88, 10.664], [2.112, 3.721, 10.665], [-1.251, 3.719, 10.693], [2.105, 6.42, 12.527], [0.428, 1.386, 12.528], [-1.252, 6.423, 12.528], [3.78, 4.144, 12.507], [-2.939, 4.144, 12.506], [0.44, 4.143, 12.506], [0.426, 5.808, 14.507], [3.784, 5.807, 14.508], [-2.929, 5.808, 14.507], [0.426, 8.646, 14.519], [-1.251, 3.611, 14.512], [2.106, 3.611, 14.522], [0.426, 1.352, 16.489], [-1.252, 6.387, 16.491], [2.105, 6.389, 16.489], [0.424, 4.149, 16.492], [3.785, 4.149, 16.494], [-2.928, 4.149, 16.491], [0.428, 5.823, 18.47], [3.783, 5.823, 18.47], [-2.931, 5.823, 18.469], [0.427, 8.619, 18.472], [-1.252, 3.583, 18.473], [2.105, 3.584, 18.471], [0.426, 1.324, 20.446], [-1.252, 6.36, 20.444], [2.105, 6.359, 20.448], [0.428, 4.163, 20.456], [3.782, 4.163, 20.456], [-2.931, 4.164, 20.455]]}}], "run_times": ["structure search with the learned potential PET-MAD, 5 runs (176 to 224 atoms): 1,476 to 2,262 s each on 16 vCPUs (AMD EPYC).", "r²SCAN relaxation in our DFT code, 4 runs (208 to 224 atoms): 284 to 580 s each on 16 vCPUs (AMD EPYC, Intel Xeon).", "r²SCAN single point in our DFT code, 4 runs (208 to 224 atoms): 699 to 935 s each on 16 vCPUs (AMD EPYC)."]}